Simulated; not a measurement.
{"formula": "Sr2YCu2GaO7", "space_group": "Ima2", "property": "phonon spectrum", "method": {"name": "harmonic phonons by finite displacements in r²SCAN", "program": "The DFT code for the forces and phonopy 4.13 for the interpolation, with our own scripts for the force constants and sums", "known_error": "In our tests of r²SCAN on magnetic insulators, mostly with a U, the highest optical frequency at Γ, without any longitudinal shift, was typically 1% from the measured one and at worst 35% (17 crystals), and the entropy, which lacks the spins' part, up to 22% too low (4)."}, "notes": ["The force constants are from frozen waves at 5 distinct wavevectors, on a superlattice that is at least 10 Å across.", "The LO–TO splitting is from Born charges and ε∞ found by perturbation theory with PBEsol+U, on the crystal as relaxed in PBEsol+U, with a U of 7 eV on Cu, so the longitudinal modes and the highest frequency are less sure than the rest.", "The optical frequencies at Γ are without the shift of the longitudinal modes.", "The sums over the modes are given whether or not the crystal survives to each temperature, and leave out anharmonicity, thermal expansion and the spins' part.", "An instability between the calculated wavevectors could be missed, as could a weak one to a uniform strain.", "The Debye temperature is that of a Debye spectrum with the same mean frequency, and can lie far from the usual one, which rests on the sound waves.", "The dispersion's lines are in the reciprocal axes of the conventional cell, and run from Γ up to the wave that doubles the primitive cell. A point with * is interpolated, which is least sure for the lowest branches, and can make a real mode imaginary. At ζ = 0 the longitudinal modes have their shift for that direction.", "Wavevectors q are in the reciprocal axes of the conventional cell. After ≡ comes the shortest equivalent one.", "The remaining notes are on the crystal's structure and ground state.", "r²SCAN can choose the wrong magnetic order, or give one to a crystal that really has none."], "caution": "The crystal's structure or ground state is in some doubt; see the notes after the results.", "structure": {"cell": {"a": 22.901, "b": 5.462, "c": 5.369}, "sites": [["Sr", "8c", 0.1508, 0.0151, 0], ["Y", "4a", 0, 0, 0.0025], ["Cu", "8c", 0.0713, 0.5007, 0.0029], ["Ga", "4b", 0.25, 0.5699, 0.96], ["O", "4b", 0.25, 0.617, 0.6096], ["O", "8c", 0.062, 0.2466, 0.2497], ["O", "8c", 0.0644, 0.7474, 0.2556], ["O", "8c", 0.176, 0.0416, 0.5241]], "relaxed_in": "r²SCAN", "starting_structure": "a calculated one from the Materials Project"}, "values": {"has_imaginary_modes": false, "highest_frequency_cm-1": 706, "optical_frequencies_at_gamma_cm-1": [78, 81, 81, 83, 83, 111, 115, 118, 124, 127, 128, 128, 134, 141, 143, 146, 147, 148, 158, 160, 167, 168, 169, 170, 181, 181, 181, 191, 192, 192, 204, 206, 224, 228, 233, 239, 245, 255, 259, 263, 302, 307, 309, 310, 313, 327, 330, 330, 332, 337, 340, 351, 367, 378, 389, 408, 431, 436, 451, 454, 460, 472, 514, 544, 589, 599, 604, 609, 610, 616, 625, 643, 645, 657, 676], "highest_longitudinal_frequency_at_gamma_cm-1": 701, "frequencies_at_zone_boundary_cm-1": {"q = (0, 0, 1) ≡ (1, 0, 0)": [40, 43, 45, 46, 72, 79, 88, 94, 101, 108, 118, 127, 128, 129, 130, 133, 139, 140, 143, 146, 149, 160, 163, 166, 168, 170, 170, 179, 180, 188, 189, 193, 194, 199, 210, 224, 232, 238, 242, 255, 263, 264, 274, 294, 298, 309, 310, 316, 329, 331, 332, 332, 337, 351, 366, 378, 389, 405, 436, 436, 441, 444, 454, 460, 477, 514, 544, 589, 596, 604, 609, 609, 619, 630, 639, 645, 676, 706], "q = (1/2, 1/2, 0)": [49, 70, 82, 90, 96, 97, 101, 105, 111, 112, 113, 119, 125, 129, 133, 134, 140, 146, 148, 158, 159, 170, 174, 175, 177, 179, 184, 186, 187, 194, 206, 207, 222, 226, 234, 243, 244, 248, 248, 253, 260, 262, 274, 280, 280, 289, 290, 298, 307, 309, 320, 325, 329, 331, 359, 371, 392, 408, 409, 427, 450, 472, 478, 484, 504, 504, 526, 526, 565, 589, 610, 622, 626, 641, 647, 650, 658, 683], "q = (0, 1/2, 1/2)": [73, 75, 76, 81, 89, 96, 104, 104, 108, 108, 118, 125, 125, 128, 129, 131, 134, 143, 146, 149, 159, 161, 175, 180, 186, 192, 192, 196, 196, 199, 211, 212, 225, 238, 245, 249, 253, 256, 269, 274, 278, 278, 282, 285, 287, 290, 319, 322, 322, 332, 332, 340, 355, 356, 358, 366, 374, 383, 429, 440, 444, 455, 460, 462, 542, 546, 548, 557, 573, 578, 592, 593, 600, 600, 635, 636, 673, 674], "q = (1/2, 0, 1/2)": [83, 83, 87, 87, 96, 96, 104, 104, 115, 115, 122, 122, 127, 127, 139, 139, 142, 142, 153, 153, 161, 161, 175, 175, 178, 178, 185, 185, 192, 192, 212, 212, 221, 221, 238, 238, 247, 247, 253, 253, 266, 266, 278, 278, 288, 288, 305, 305, 311, 311, 316, 316, 332, 332, 362, 362, 405, 405, 437, 437, 450, 450, 472, 472, 512, 512, 518, 518, 557, 557, 614, 614, 634, 634, 651, 651, 674, 674]}, "dispersion_cm-1": {"(ζ, 0, 0)": {"ζ = 0": [0, 0, 0, 78, 81, 81, 83, 83, 111, 116, 118, 124, 127, 128, 128, 134, 141, 143, 146, 147, 148, 158, 160, 167, 168, 169, 170, 181, 181, 191, 191, 192, 194, 204, 206, 228, 233, 239, 245, 248, 255, 260, 263, 302, 307, 309, 312, 313, 327, 330, 331, 332, 337, 351, 366, 378, 389, 408, 431, 436, 446, 451, 454, 460, 475, 514, 544, 589, 599, 604, 609, 610, 615, 625, 643, 645, 676, 701], "ζ = 1/2*": [22, 22, 41, 63, 64, 82, 93, 94, 106, 111, 115, 127, 128, 128, 131, 133, 140, 141, 143, 147, 149, 162, 162, 163, 168, 169, 170, 180, 182, 189, 190, 192, 194, 200, 218, 219, 229, 239, 246, 254, 256, 263, 267, 298, 303, 309, 310, 315, 328, 330, 331, 332, 337, 351, 366, 378, 389, 406, 435, 435, 442, 449, 454, 460, 476, 514, 544, 589, 597, 604, 609, 609, 618, 627, 641, 645, 676, 703], "ζ = 1": [40, 43, 45, 46, 72, 79, 88, 94, 101, 108, 118, 127, 128, 129, 130, 133, 139, 140, 143, 146, 149, 160, 163, 166, 168, 170, 170, 179, 180, 188, 189, 193, 194, 199, 210, 224, 232, 238, 242, 255, 263, 264, 274, 294, 298, 309, 310, 316, 329, 331, 332, 332, 337, 351, 366, 378, 389, 405, 436, 436, 441, 444, 454, 460, 477, 514, 544, 589, 596, 604, 609, 609, 619, 630, 639, 645, 676, 706]}, "(0, ζ, 0)": {"ζ = 0": [0, 0, 0, 78, 81, 81, 83, 83, 111, 115, 119, 124, 127, 128, 128, 134, 141, 143, 146, 147, 149, 159, 160, 167, 169, 170, 175, 181, 181, 185, 191, 192, 200, 204, 206, 223, 229, 233, 239, 245, 259, 263, 273, 302, 307, 309, 310, 313, 327, 329, 330, 332, 337, 340, 367, 378, 389, 394, 408, 436, 438, 454, 457, 460, 472, 514, 556, 589, 599, 604, 609, 615, 616, 643, 645, 657, 667, 677], "ζ = 1/2*": [50, 69, 85, 89, 92, 97, 101, 106, 110, 113, 115, 119, 127, 128, 133, 133, 137, 144, 149, 160, 161, 170, 172, 174, 176, 180, 184, 186, 187, 194, 203, 212, 220, 226, 234, 243, 244, 248, 248, 253, 260, 262, 275, 280, 280, 289, 290, 298, 306, 309, 319, 328, 328, 331, 357, 373, 392, 403, 416, 424, 452, 470, 480, 483, 504, 504, 526, 526, 565, 589, 610, 623, 625, 644, 645, 650, 659, 683], "ζ = 1": [40, 43, 45, 46, 72, 79, 88, 94, 101, 108, 118, 127, 128, 129, 130, 133, 139, 140, 143, 146, 149, 160, 163, 166, 168, 170, 170, 179, 180, 188, 189, 193, 194, 199, 210, 224, 232, 238, 242, 255, 263, 264, 274, 294, 298, 309, 310, 316, 329, 331, 332, 332, 337, 351, 366, 378, 389, 405, 436, 436, 441, 444, 454, 460, 477, 514, 544, 589, 596, 604, 609, 609, 619, 630, 639, 645, 676, 706]}, "(0, 0, ζ)": {"ζ = 0": [0, 0, 0, 78, 81, 81, 83, 85, 115, 117, 118, 124, 128, 128, 130, 134, 141, 143, 146, 147, 148, 158, 160, 167, 168, 169, 170, 181, 181, 191, 192, 192, 197, 204, 206, 223, 228, 233, 245, 255, 259, 261, 263, 302, 307, 309, 310, 313, 327, 329, 330, 332, 340, 351, 367, 369, 378, 408, 415, 431, 436, 451, 454, 460, 472, 514, 544, 592, 599, 604, 610, 615, 625, 643, 644, 657, 665, 676], "ζ = 1/2*": [82, 84, 85, 89, 93, 99, 99, 108, 115, 115, 122, 122, 126, 127, 139, 140, 142, 144, 148, 157, 159, 165, 172, 177, 178, 182, 183, 185, 190, 194, 210, 215, 219, 222, 237, 240, 247, 248, 249, 255, 265, 269, 276, 283, 284, 289, 305, 307, 307, 311, 312, 321, 331, 335, 354, 368, 401, 409, 433, 444, 444, 451, 472, 472, 512, 512, 518, 518, 557, 557, 613, 616, 630, 641, 646, 654, 674, 674], "ζ = 1": [40, 43, 45, 46, 72, 79, 88, 94, 101, 108, 118, 127, 128, 129, 130, 133, 139, 140, 143, 146, 149, 160, 163, 166, 168, 170, 170, 179, 180, 188, 189, 193, 194, 199, 210, 224, 232, 238, 242, 255, 263, 264, 274, 294, 298, 309, 310, 316, 329, 331, 332, 332, 337, 351, 366, 378, 389, 405, 436, 436, 441, 444, 454, 460, 477, 514, 544, 589, 596, 604, 609, 609, 619, 630, 639, 645, 676, 706]}}, "density_of_states": {"bin_width_cm-1": 40, "percent_of_modes": [0, 4, 11, 13, 12, 7, 9, 7, 7, 3, 4, 5, 2, 2, 3, 5, 4, 1]}, "mean_frequency_cm-1": 297, "mean_frequency_by_element_cm-1": {"Sr": 135, "Y": 172, "Cu": 226, "Ga": 246, "O": 389}, "debye_temperature_of_the_mean_frequency_K": 570, "widest_gap_cm-1": 0, "zero_point_energy_meV_per_atom": 55.3, "vibrational_free_energy_meV_per_atom": {"50 K": 55, "100 K": 53, "200 K": 42, "298 K": 22, "600 K": -77, "1000 K": -265}, "vibrational_entropy_J_per_K_mol_atoms": {"50 K": 1.6, "100 K": 6.1, "200 K": 15.5, "298 K": 23.1, "600 K": 38.7, "1000 K": 51.0}, "isochoric_heat_capacity_J_per_K_mol_atoms": {"50 K": 3.7, "100 K": 9.9, "200 K": 17.2, "298 K": 20.5, "600 K": 23.6, "1000 K": 24.4}, "isochoric_specific_heat_at_298_K_J_per_g_K": 0.465, "mean_on_site_force_constant_N_per_m": {"Sr": 112, "Y": 176, "Cu": 243, "Ga": 355, "O": 169}, "rms_displacement_along_one_axis_at_298_K_Å": {"Sr": 0.087, "Y": 0.068, "Cu": 0.072, "Ga": 0.074, "O": 0.09}, "rms_displacement_along_one_axis_at_0_K_Å": {"Sr": 0.041, "Y": 0.036, "Cu": 0.039, "Ga": 0.038, "O": 0.059}, "rms_displacement_by_axis_at_298_K_Å": {"Sr": {"a": 0.076, "b": 0.093, "c": 0.091}, "Y": {"a": 0.071, "b": 0.068, "c": 0.067}, "Cu": {"a": 0.093, "b": 0.058, "c": 0.058}, "Ga": {"a": 0.066, "b": 0.079, "c": 0.077}, "O": {"a": 0.093, "b": 0.089, "c": 0.087}}}, "ground_state": {"method": "r²SCAN", "program": "dft", "energy_above_hull_meV_per_atom": 0, "magnetic_order": "antiferromagnetic"}, "notes_on_the_results": {"notes": ["The zone's boundary is listed only where a wave doubles the cell. The softest mode there has 32% of its kinetic energy on Cu, 27% on Y, 24% on Sr and 17% on O, and moves the atoms mostly along c.", "The spectrum has no gap wider than 6 cm⁻¹.", "The forces are those of its calculated antiferromagnetic order at 0 K.", "The remaining notes are on the crystal's structure and ground state.", "Without a U, the gap in r²SCAN of a compound with moments on an open d shell can be several times too narrow."]}, "run_times": {"this_property": ["r²SCAN single point, 184 runs (spin-polarised): from 60 s (26 atoms, 200 k-points) to 7.0 min (52 atoms, 100 k-points) on 16 vCPUs, summing to 9.5 h.", "PBEsol+U single point, 2 runs (26 atoms, 25 k-points, spin-polarised): 37 to 47 s each on 4 vCPUs (AMD EPYC).", "PBEsol+U single point (26 atoms, 147 k-points, spin-polarised): 43 s on 16 vCPUs (AMD EPYC).", "PBEsol+U search for the lowest filling of the orbitals (26 atoms, 9 k-points, spin-polarised, light settings): 28 s on 4 vCPUs (AMD EPYC).", "PBEsol+U relaxation (26 atoms, 25 k-points, spin-polarised, 8 steps): 57 s on 16 vCPUs (AMD EPYC).", "PBEsol+U single point with band energies, 3 runs (26 atoms, 147 k-points, spin-polarised): from 69 s (bands at 15 k-points) to 2.2 min (bands at 155 k-points) on 16 vCPUs (AMD EPYC), summing to 4.8 min.", "PBEsol+U DFPT permittivity and Born charges with their ground state (26 atoms, 64 k-points, further k-points of its own for the field's response, spin-polarised): 3.6 min on 16 vCPUs (AMD EPYC).", "phonopy, phonon spectrum and thermal properties from given force constants (26 atoms): 8 s on 4 vCPUs (AMD EPYC).", "phonopy, phonon density of states from given force constants (26 atoms): 4 s on 4 vCPUs (AMD EPYC).", "phonopy, phonon dispersion from given force constants (26 atoms): 2 s on 4 vCPUs (AMD EPYC).", "Together these used 154 vCPU-hours."]}}